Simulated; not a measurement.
{"formula": "SiC", "space_group": "P3m1", "property": "barrier to an ion's migration", "of": {"ion": "C", "charge": -4, "mechanism": "vacancy", "path": "the easiest"}, "method": {"name": "r²SCAN in a supercell, on paths from nudged elastic bands in the learned potential PET-MAD", "program": "The DFT code, with UPET 0.3.1 and ASE 3.30 for the paths", "known_error": "Ions with a charge of over 2, whose supercells err more, weren't tested against measurements, but plain r²SCAN missed 15 measured barriers of other vacancies by 0.12 eV on average."}, "notes": ["The remaining notes are on the crystal's structure and ground state.", "The gap in r²SCAN is typically 20 to 30% too narrow, by our tests."], "caution": "Some of these results are doubtful; see the notes after them.", "structure": {"cell": {"a": 3.078, "c": 12.593}, "sites": [["Si", "1a", 0, 0, 0], ["Si", "1a", 0, 0, 0.4005], ["Si", "1b", "1/3", "2/3", 0.2001], ["Si", "1b", "1/3", "2/3", 0.6005], ["Si", "1c", "2/3", "1/3", 0.8003], ["C", "1a", 0, 0, 0.15], ["C", "1a", 0, 0, 0.5509], ["C", "1b", "1/3", "2/3", 0.3505], ["C", "1b", "1/3", "2/3", 0.7505], ["C", "1c", "2/3", "1/3", 0.9503]], "relaxed_in": "r²SCAN", "starting_structure": "a calculated one from the Materials Project"}, "values": {"barrier_eV": null}, "ground_state": {"method": "r²SCAN", "program": "dft", "energy_above_hull_meV_per_atom": 0, "magnetic_order": "none"}, "notes_on_the_results": {"notes": ["No barrier is given, since with the charge of C as a simple ion, the vacancy's supercell has an empty level that is no higher than the top of the crystal's valence band, so the vacancy wouldn't keep that charge in r²SCAN.", "The search ran in the learned potential PET-MAD, in a supercell of 90 atoms that repeats every 9.2 Å, with the crystal's lattice held. The vacancy is made by removing C⁴⁻, against a uniform background charge. C has covalent bonds here, so a real vacancy may take a lower charge.", "As the potential relaxes it in this supercell, without DFT, the vacancy is lowest at C2. It is 0.06 eV higher at C4, 0.07 eV higher at C3, 0.14 eV higher at C5 and 0.17 eV higher at C1. In r²SCAN, C5 is the lowest, and C4 is 0.01 eV higher, C1 is 0.11 eV higher, C2 is 0.18 eV higher and C3 is 0.22 eV higher.", "Energies are counted from the vacancy's lowest form, and the potential's values, in the same supercell, are in brackets. Those values and all of the potential's other figures below come from structures that the potential relaxed and DFT didn't. The potential's figures are counted from its own lowest form, which it puts 0.14 eV below the one that is lowest in r²SCAN. The vacancy's hop calculated in r²SCAN is one from C3 to C3, of 3.08 Å along a, with its saddle at 4.46 eV (4.22).", "The potential's own energies, on structures that it relaxed and DFT didn't, give 4.22 eV in this supercell. Taken as they stand, DFT's give a path in the ab plane at 4.46 eV. That figure fails a check, so it may be far off, and doesn't count as a value.", "In the supercell the potential has 4.22 eV for the saddle that limits its own easiest path, and on the same structures, with no atom moved, a second potential, PET-OMat, has 4.23 eV."]}, "run_times": {"this_property": ["The learned potential PET-MAD, relaxations and nudged elastic bands for a vacancy's hops, then single points of the smaller cell in PET-OMat (89 atoms, at least 10 paths, minima and saddles relaxed again with 269 atoms): 12 min on 16 vCPUs (AMD EPYC).", "The learned potential PET-MAD, finite-difference Hessian to precondition DFT's steps, 6 runs (89 atoms): 82 s to 1.7 min each on 4 vCPUs (AMD EPYC), summing to 9.5 min.", "r²SCAN single point, 34 runs (89 atoms, 1 k-point, charged cell): 11 to 21 s each on 4 vCPUs (AMD EPYC), summing to 9.2 min.", "Together these used 4.4 vCPU-hours."]}}